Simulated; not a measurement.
{"formula": "Sc2AuSi", "space_group": "Amm2", "property": "Bader charges", "method": {"name": "r²SCAN, with Bader's analysis of the density", "program": "our DFT code", "known_error": "In our tests on over 100 crystals, our DFT code's and VASP's mean charges of an element differed by 0.01 e in the median, and by about 0.3 e at most, in perchlorates, where our DFT code's match a calculation with all the electrons."}, "notes": ["A Bader charge is not an oxidation state: in a salt it's usually smaller, and in an alloy it also counts how the atoms share the space.", "Our own script averages the atoms' charges, and gives any maximum of the density on a bond between two like atoms of a non-metal or metalloid to those atoms.", "Electrons between the atoms, as in an electride, count as an atom's unless the density has a maximum there.", "The values leave out spin–orbit coupling."], "values": {"mean_charges_e": {"Sc": 1.63, "Au": -1.91, "Si": -1.35}, "mean_basin_volumes_Å3": {"Sc": 11.5, "Au": 29.5, "Si": 25.8}}, "structure": {"cell": {"a": 4.029, "b": 3.818, "c": 10.185}, "sites": [["Sc", "2a", 0, 0, 0], ["Sc", "2b", 0.5, 0, 0.2834], ["Au", "2a", 0, 0, 0.7234], ["Si", "2b", 0.5, 0, 0.559]], "relaxed_in": "r²SCAN", "starting_structure": "a calculated one from the Alexandria database"}, "ground_state": {"method": "r²SCAN", "program": "our DFT code", "energy_above_hull_meV_per_atom": 28, "magnetic_order": "none"}, "run_times": {"this_property": ["Our DFT code, r²SCAN single point with Bader charges (4 atoms, 3,024 k-points): 43 s on 4 vCPUs (AMD EPYC)."]}}